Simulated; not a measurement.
{"formula": "Hf7Zr3", "space_group": "Immm", "property": "orbital make-up of the electronic states", "method": {"name": "r²SCAN, with Löwdin's projections of the states", "program": "our DFT code", "known_error": "In our tests on 61 crystals, our DFT code and VASP agreed within 0.05 eV on a centre and 1 point on a share nine times in ten, but another choice of orbitals often changes a share by 10 to 60% of itself, and typically moves a centre by 0.1 eV, or by 0.3 for an early metal's d and 0.7 for a metal's p."}, "notes": ["Our DFT code projects the states on free atoms' orbitals, made orthogonal by Löwdin's method, and our own script averages over energy, so counts and shares are approximate.", "A shell's centre is the mean energy of the middle 80% of its filled states, over all its element's atoms, and its marks are the means around their 10% and 90% points. Its count includes its share of the bonds, so a formally empty shell has one too.", "Energies are from the Fermi level, and states are counted down to −17 eV. A shell may have gaps between its marks, so its centre is a mean and needn't be a level. Weight in a distant band can pull a mark far out, and the centre too.", "Densities of states are of both spins, and are converged to about 5%, except beside narrow peaks and in dips. Those at the Fermi level are averaged over about 0.1 eV, so beside a steep edge they take in its tail.", "The rest of the states lies in shells that aren't named, such as most elements' outer s, or in no orbital, as between the atoms. Most metals' empty p shells aren't projected on, so their neighbours' counts and shares take in part of that weight.", "These states are calculated without spin–orbit coupling, which would split Hf 5d."], "values": {"filled_shells": {"Hf 5d": {"electrons_per_atom": 3.0, "centre_eV": -1.54, "lower_mark_eV": -3.2, "upper_mark_eV": -0.4}, "Zr 4d": {"electrons_per_atom": 3.2, "centre_eV": -1.54, "lower_mark_eV": -3.2, "upper_mark_eV": -0.4}}, "states_at_the_fermi_level_per_eV_per_atom": 1.05, "mean_states_per_eV_per_atom_in_ranges_from_the_fermi_level": {"−1.5 to 0 eV": 1.15, "−0.3 to 0 eV": 0.9, "0 to 0.3 eV": 1.13, "0 to 1.5 eV": 1.17}, "shares_at_the_fermi_level_percent": {"Hf 5d": 63, "Zr 4d": 25, "the rest": 12}, "states_at_the_fermi_level_per_eV_per_atom_of_its_element": {"Hf 5d": 0.94, "Zr 4d": 0.88}}, "structure": {"cell": {"a": 4.881, "b": 6.224, "c": 14.801}, "sites": [["Hf", "2a", 0, 0, 0], ["Hf", "4j", 0.5, 0, 0.2989], ["Hf", "8l", 0, 0.2505, 0.3957], ["Zr", "2d", 0.5, 0, 0.5], ["Zr", "4i", 0, 0, 0.2014]], "relaxed_in": "r²SCAN", "starting_structure": "a calculated one from the Alexandria database"}, "ground_state": {"method": "r²SCAN", "program": "our DFT code", "energy_above_hull_meV_per_atom": 66, "magnetic_order": "none"}, "notes_on_the_results": {"notes": ["Within 1.5 eV of the Fermi level the density of states, per eV and atom and averaged over about 0.1 eV, is highest (1.69) at +1.15 eV. Within 1.5 eV of the Fermi level it is lowest (0.81) at +0.45 eV."]}, "run_times": {"this_property": ["Our DFT code, r²SCAN single point with density of states (10 atoms, 8×8×8 k-mesh, 14×14×14 k-mesh for the density of states): 94 s on 16 vCPUs (Intel Xeon)."]}}